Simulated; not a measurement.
{"formula": "BaCr10O15", "space_group": "Cmce", "property": "magnetic ordering temperature, exchange couplings and magnons", "method": {"name": "r²SCAN linear response, with a classical Monte Carlo", "program": "The DFT code and UppASD 6.0.2"}, "notes": ["These values belong to the calculated collinear order, which may well not be the real one, and another order would have others.", "The spins are turned slightly, with all the electrons free to relax, and the energy is mapped on E = −Σ J e·e over pairs of unit vectors, so a positive J favours parallel spins.", "The response leaves out the U with which the crystal was relaxed.", "The model leaves out anisotropy, which can hold a collinear order against a small gain.", "The Curie–Weiss temperature is much rougher than an ordering temperature, and can have the wrong sign where couplings compete.", "A coupling's neighbours are the number of such pairs that an atom of its first site has, on average.", "An element's sites are numbered as they come in the structure.", "The remaining notes are on the crystal's structure and ground state.", "In our tests on oxides, the gap in r²SCAN with a U missed measured ones by 0.5 eV on average, and was about as often too wide as too narrow.", "r²SCAN+U can choose the wrong magnetic order, or give one to a crystal that really has none."], "caution": "Some of these results are doubtful; see the notes after them.", "values": {"neel_temperature_K": null, "mean_field_temperature_K": null, "curie_weiss_temperature_K": -227, "model_keeps_the_order": false, "magnon_bandwidth_meV": null, "mean_spins_with_what_they_induce_μB": {"Cr1": 3.33, "Cr2": 3.09, "Cr3": 2.86}, "chief_couplings": [{"pair": "Cr3–Cr3", "distance_Å": 2.52, "neighbours": 1, "spins": "opposed", "J_meV": -70.0}, {"pair": "Cr3–Cr3", "distance_Å": 2.81, "neighbours": 1, "spins": "opposed", "J_meV": -30.2}, {"pair": "Cr2–Cr3", "distance_Å": 2.91, "neighbours": 0.5, "spins": "opposed", "J_meV": -23.4}, {"pair": "Cr2–Cr3", "distance_Å": 2.91, "neighbours": 0.5, "spins": "opposed", "J_meV": -12.3}, {"pair": "Cr2–Cr3", "distance_Å": 2.93, "neighbours": 0.5, "spins": "opposed", "J_meV": -24.2}, {"pair": "Cr2–Cr3", "distance_Å": 2.93, "neighbours": 0.5, "spins": "opposed", "J_meV": -7.4}, {"pair": "Cr2–Cr2", "distance_Å": 2.92, "neighbours": 1, "spins": "opposed", "J_meV": -7.9}, {"pair": "Cr2–Cr2", "distance_Å": 4.31, "neighbours": 0.5, "spins": "parallel", "J_meV": 65.2}, {"pair": "Cr2–Cr2", "distance_Å": 4.31, "neighbours": 0.5, "spins": "parallel", "J_meV": 4.6}, {"pair": "Cr1–Cr3", "distance_Å": 2.95, "neighbours": 1, "spins": "opposed", "J_meV": -15.1}, {"pair": "Cr1–Cr3", "distance_Å": 2.95, "neighbours": 1, "spins": "parallel", "J_meV": -8.1}, {"pair": "Cr1–Cr1", "distance_Å": 4.5, "neighbours": 1, "spins": "parallel", "J_meV": 52.9}]}, "structure": {"cell": {"a": 11.528, "b": 10.146, "c": 9.447}, "sites": [["Ba", "4a", 0, 0, 0], ["Cr", "8f", 0, 0.1826, 0.3651], ["Cr", "16g", 0.1265, 0.0838, 0.6422], ["Cr", "16g", 0.2453, 0.1642, 0.1167], ["O", "4b", 0.5, 0, 0], ["O", "8d", 0.2553, 0, 0], ["O", "8e", 0.25, 0.3164, 0.25], ["O", "8f", 0, 0.1473, 0.7577], ["O", "16g", 0.1295, 0.2367, 0.5037], ["O", "16g", 0.1308, 0.091, 0.2577]], "relaxed_in": "r²SCAN+U (U = 1 eV on Cr)", "starting_structure": "a measured one from the Crystallography Open Database"}, "ground_state": {"method": "r²SCAN+U", "program": "dft", "energy_above_hull_meV_per_atom": 39, "magnetic_order": "antiferromagnetic"}, "notes_on_the_results": {"notes": ["In this calculation it is an insulator, with a gap of 0.19 eV. That is judged on a k-mesh, between whose points so narrow a gap may close. Its k-mesh is coarser than usual, since the response on the usual one is too large for what a run is given here, so the couplings are less well converged.", "All of one atom's couplings add up to: Cr1 +70.5, Cr2 +79.5, Cr3 +142 meV. In such a sum each counts as positive where it favours this order. The model fades them out between 7 and 14 Å, and each sum is of the faded ones, though the chief couplings are given whole. Couplings that aren't listed change these sums markedly. Pairs that the crystal's symmetry relates have different couplings in this order, which no Heisenberg model on a rigid lattice would give. One cause may be that the order strains the cell, so that the pairs' lengths differ from those listed by up to 0.03 Å. The couplings are therefore averaged for all but the magnons, and then add up to: Cr1 +54.3, Cr2 +73.0, Cr3 +141 meV. In the model, parallel spins lie 82 meV per spin above this order, with the structure held.", "Cooled in UppASD, the model ends in a spiral or canted state, 0.96 meV per spin below this order. That gain is 1.9% of the cooled state's energy. In that state the Cr1–Cr3 pairs at 2.95 Å that are parallel in this order have a mean cosine of −0.29, and the Cr1–Cr2 pairs at 3.07 Å that are opposed in this order have a mean cosine of +0.32.", "In a classical Monte Carlo (UppASD) the cooled state orders at 213 K, against 475 K in mean field. Since that state isn't the collinear order that was calculated, neither of its temperatures is given as a value. Couplings from small turns may not hold so far from the calculated order, so they suggest only that turning some spins would lower it.", "The response is on a k-mesh of 8 points, with a smearing of 0.05 eV. The DFT code warned that this smearing is too wide for a gap on that mesh, so the couplings may be far from those at 0 K.", "With the same couplings, quantum spins that all had one S would have mean-field and Curie–Weiss temperatures (S + 1)/S times as large as these classical ones. But the model's moments differ in size, and if the real spins do too, no such factor holds.", "For Cr, Mn, Fe and Ni, r²SCAN's couplings are usually too strong (judging by Alaei et al., arXiv:2504.15764). Classical spins order too low, which partly hides that in the temperature.", "The remaining notes are on the crystal's structure and ground state.", "The lowest calculated mixture of competing phases rests on the fitted energy of Cr, with which that metal's compounds are usually off by 0.1 eV for each of its atoms, and seldom by over 0.3. Alloys and other metal-rich compounds of Cr are left out in r²SCAN+U, and one of them might lower the mixture.", "In its magnetic order, a distortion strains the crystal by up to 0.4% and shifts atoms by up to 0.06 Å, which is averaged out in the structure that is given."]}, "run_times": {"this_property": ["r²SCAN single point (104 atoms, 3×3×3 k-mesh, spin-polarised, light settings): 3.9 min on 16 vCPUs (AMD EPYC).", "r²SCAN single point with exchange couplings (104 atoms, 8 k-points, spin-polarised): 13 min on 60 vCPUs (Intel Xeon).", "UppASD, classical Heisenberg Monte Carlo temperature scan with the model's ground state and spin waves (40 spins and 4,100 couplings per cell, supercells of some thousands of spins): 5.2 min on 2 vCPUs (AMD EPYC).", "Together these used 14 vCPU-hours."]}}